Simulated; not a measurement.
{"formula": "La5Nb2O12", "space_group": "C2/m", "property": "barrier to an ion's migration", "of": {"ion": "La", "charge": 3, "mechanism": "interstitial", "path": "the easiest"}, "method": {"name": "r²SCAN in a supercell, on paths from nudged elastic bands in the learned potential PET-OMat", "program": "The DFT code, with UPET 0.3.1 and ASE 3.30 for the paths", "known_error": "For insulators' own interstitials we have compared only four barriers with measurements, and plain r²SCAN was 0.2 to 0.4 eV too low for F in three fluorites, and 0.06 for Ag in AgBr; the highest of those barriers is about 1.0 eV; none of those tests was on a magnet."}, "notes": ["The barrier is the least energy, above the lowest form of one isolated interstitial, at which the hops that were found join into an endless path. The energy to make the interstitial, its binding to other defects, and zero-point motion are left out.", "The potential's own figures and the hops' lengths come from structures that the learned potential PET-OMat relaxed and DFT didn't. The potential was trained on PBE, and has no notion of charge.", "Within one search, any second potential only recalculates the energies, with no atom moved, and its figures aren't given here.", "The search follows a limited number of forms and hops, and can miss a lower path.", "Fixed settings of the search for hops, unless a run says otherwise: BFGS relaxes the defect's forms to 0.015 eV/Å or for 150 steps, whichever comes first. Each hop is first relaxed halfway along, in up to 5 of the roomiest ways past the atoms in between. Only hops that may bear on a barrier, and a few more, get a band, by one of those ways. Another way gets one only if its middle lies below that band's top, so a lower way can be missed. A band starts with 5 to 9 images between its ends, and has springs of 1 eV/Å² and the improved tangent. FIRE moves it to 0.3 eV/Å or for 25 steps, and then, with its top image climbing and looser limits for the others, to 0.04 eV/Å or for 80 steps. A band that passes a resting place is split there. A top image that hasn't settled is then moved on its own, by BFGS. A hop is given up if its ends relax to other places, if over 0.12 eV/Å is left on its top image, or if an atom jumps over 2.2 Å between images. In a larger cell BFGS relaxes each form and saddle to 0.01 eV/Å or for 110 steps, with a saddle kept from moving along its unstable mode, or along its band if none is found. It counts as lost there if its fastest atom's distance to one of its 4 nearest neighbours changes by over 0.3 Å. Any band still running 120 minutes into the search is stopped, and so is any relaxation at 180 minutes.", "Fixed settings of the denser bands in PET-OMat: up to 12 hops that still have no saddle, and may decide the easiest path or the barrier that was asked for, get such bands from two starts, and keep the lower. Those have 7 to 35 images between their ends, whatever number the run has set, and springs of 5 eV/Å². FIRE moves them whole for up to 250 steps, and only then do their top images climb, by BFGS. They are given up 220 minutes into the search, and in this potential the search's other two limits on time are 180 minutes longer than usual.", "Fixed settings of DFT's correction of a hop: it takes up to 10 quasi-Newton steps, which start from the potential's force constants and move no atom over 0.2 Å. They end once the next is predicted to change the energy by under 0.02 eV, or 0.06 after the last that is allowed, and that change is added. A saddle whose first forces reach 0.15 eV/Å (rms) is also tested by a step off it, if any step is left.", "The remaining notes are on the crystal's structure and ground state.", "r²SCAN can choose the wrong magnetic order, or give one to a crystal that really has none."], "caution": "Some of these results are doubtful; see the notes after them.", "values": {"barrier_eV": 1.91, "path_crosses_the_crystal": "along b", "hops_calculated_in_DFT": [{"between": "two like interstitial sites", "atoms_move_by_Å": [3.08, 3.04], "saddle_above_the_lowest_form_eV": 1.91}], "neighbours_of_the_ion_that_moves_farthest": {"at_the_limiting_saddle": "5 O at 2.23 to 2.57 Å", "nearest_other_atom_there": "O at 3.05 Å", "nearest_O_there_had_they_not_moved": "1.95 to 3.06 Å"}, "by_the_learned_potential_alone": {"barrier_without_size_correction_eV": null, "energies_along_the_limiting_hop_without_size_correction_eV": [0.0, 0.26, 0.73, 1.13, 0.77, 0.31, 0.0], "limiting_hop_bows_by_Å": 0.2}}, "structure": {"cell": {"a": 12.962, "b": 6.118, "c": 7.857, "beta": 107.49}, "sites": [["La", "2a", 0, 0, 0], ["La", "4i", 0.3078, 0, 0.1408], ["La", "4i", 0.3085, 0, 0.6691], ["Nb", "4h", 0, 0.2334, 0.5], ["O", "4i", 0.0016, 0, 0.6853], ["O", "4i", 0.4989, 0, 0.6723], ["O", "8j", 0.1561, 0.2496, 0.0789], ["O", "8j", 0.1577, 0.261, 0.5776]], "relaxed_in": "r²SCAN", "starting_structure": "a calculated one from the Alexandria database"}, "ground_state": {"method": "r²SCAN", "program": "dft", "energy_above_hull_meV_per_atom": 13, "magnetic_order": "antiferromagnetic"}, "notes_on_the_results": {"notes": ["The supercell has 76 atoms and repeats every 10.0 Å, with the crystal's lattice held. The interstitial is made by adding La³⁺, against a uniform background charge, so no polaron goes with it. A real interstitial may take a lower charge than that.", "In PET-OMat the perfect supercell is slightly unstable: relaxed from small random shifts, its atoms end up to 0.11 Å from their sites, and its energy falls by 4.9 meV per atom, or 0.37 eV in all. The hops are those of the distorted supercell, with one of each kind standing for the rest.", "As the potential relaxes it in this supercell, without DFT, the interstitial is at (0.50, 0.00, 0.00), with 6 O at 2.37 to 2.43 Å and 6 La at 3.26 to 3.48 Å.", "The barrier isn't corrected for the strain between the defect and its periodic copies, which is often worth 0.1 eV. The potential's correction, from a cell of 304 atoms (17.1 Å), wasn't applied, since the potential misses r²SCAN's energy for a form or saddle here by over 0.2 eV. With the larger cell's energies, the potential's own barrier would go from 1.13 to 0.92 eV. No elastic band was run there, and its forms and saddles were only relaxed again, so one of them may have turned into another. By a sum over point charges, the charge's interaction with its copies makes the barrier too high by about 1.7 eV divided by the static permittivity, which wasn't calculated.", "The supercell's net moment is 0.0 μB with the interstitial at rest, and 2.0 at the saddle. Each was started from one pattern of spins, and other states of the spins or orbitals, which weren't searched, could shift the barrier.", "On the potential's interstitial and saddle, r²SCAN found forces of 1.10 eV/Å (rms). Relaxing them in r²SCAN moved atoms by up to 0.22 Å. That took 7 steps for the interstitial and 5 steps for the saddle.", "Of 4 candidate hops, the potential has a finished band for 3. With no correction for the cell's size, it has the limiting hop's top at 1.13 eV. The lowest hops that this calculation left to the potential are one in which 2 atoms move, but not in step, by 4.87 and 3.01 Å, with its top at 3.52 eV by a path that bows 2.1 Å; one in which 2 atoms move, but not in step, by 6.19 and 3.01 Å, at 4.08 eV. Those with no finished band include one in which 2 atoms move, by 4.89 and 4.87 Å, whose roughly relaxed middle lies at 3.19 eV (though its saddle is probably over 4.67).", "No barrier is given for all three directions, since DFT didn't settle the saddle in 10 steps from the learned potential's structure.", "The potential's own barrier has no value, since the top of a hop that may decide the barrier changes from 1.13 to 0.92 eV between supercells of 76 and 304 atoms. Taken as they stand, its energies give 1.13 eV in this supercell. PET-OMat takes no spins as input, and learned mostly from parallel ones.", "The remaining notes are on the crystal's structure and ground state.", "Where a spin is spread over several atoms, as here, the gap in r²SCAN was typically about half of HSE06's in our tests."]}, "run_times": {"this_property": ["The learned potential PET-OMat, relaxations and nudged elastic bands for an interstitial's hops, then single points of the smaller cell in MACE-MPA-0 (77 atoms, at least 3 paths, minima and saddles relaxed again with 305 atoms): 37 min on 16 vCPUs (AMD EPYC).", "The learned potential PET-OMat, finite-difference Hessian to precondition DFT's steps, 2 runs (77 atoms): 55 to 56 s each on 4 vCPUs (AMD EPYC).", "r²SCAN single point, 15 runs (77 atoms, 1 k-point, spin-polarised, charged cell): 17 to 27 s each on 16 vCPUs (AMD EPYC), summing to 5.2 min.", "Together these used 11 vCPU-hours."]}}